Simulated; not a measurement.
{"property": "capture of carriers at a defect's level", "host": "wurtzite GaN", "formula": "GaN", "space_group": "P6_3mc", "defect": "P on a site of N next to an interstitial Ga", "symbol": "P_N–Ga_i", "level": "(+3/+2)", "method": "Every value is calculated by DFT, and not measured, in our plane-wave PAW DFT code. Each is under its method's name: the screened hybrid HSE06; DD-r²SCAN, which is r²SCAN with a share of 1/ε∞ = 0.184 of unscreened exact exchange; the middle-range hybrid HISS; or plain r²SCAN, whose gap is too narrow. The cell has 156 sites, on r²SCAN's lattice, with one mean-value k-point and smooth cutoffs centred on 480 eV (HSE06 and HISS) and 510 eV (DD-r²SCAN and r²SCAN). Each charge's start came from a search of many sites, shapes and spins in r²SCAN and HSE06, on an earlier build. HSE06 relaxed those starts. To find two states that a downhill path joins, one charge's structure is then given the other charge and relaxed. Each method relaxed both states at those spins, and followed each along the line through the minima, with closed shells kept unpolarised. Lower electronic states were searched for at both minima's structures, and not at the other points. The points take a looser SCF tolerance than the default, which moved a test's energy by under 0.2 meV. Where the carrier leaves its orbital on the defect, the difference of the two curves is extended as a straight line. Levels have Kumagai and Oba's correction (Phys. Rev. B 89, 195205), and count from that method's own band edges. The ions beyond the cell are added, as a second vibration that a point charge displaces, to the relaxation energies, Huang–Rhys factors, light, barriers and cross-sections. Cross-sections follow Alkauskas, Yan and Van de Walle (Phys. Rev. B 90, 075202), on each method's anharmonic curves. All take HSE06's electron–phonon coupling with the bands within 26 meV of the edge, uncorrected for the cell's charge, and a point charge's Sommerfeld factor at HSE06's harmonic mean mass. That analysis is by our own code. There is no spin–orbit coupling, dispersion term, vibrational entropy or narrowing of the gap by vibrations.", "lab_check": {"result": "This kind missed most of the marks that were set before it was compared with measurements. Only its levels passed. The figures are HSE06's, mostly for Si, Ge and GaN, and no gate oxide or silicon nitride was checked.", "levels": "Passed in HSE06 and DD-r²SCAN, and missed in the other two. 55 of 57 were found, and missed by 0.13 eV on average (10% of the gap), and by up to 0.67. DD-r²SCAN's missed by 0.13, HISS's by 0.18 and r²SCAN's by 0.28. Differences within a host missed by 0.14 eV, which is 90% of their mean size, though those over 0.2 eV had the right sign in 93% of pairs. The only three in oxides (Ga₂O₃ and ZnO) were all about 0.4 eV too shallow (34 to 71% of their depth). HSE06's gaps of GaN and AlN are 8% too narrow, and the other hybrids' 5 to 16% too wide. Oxides' gaps may be further off.", "relaxation_energies": "Missed. 20 were too large by 0.17 eV on average (53% of the measured mean), as an offset and not a factor, and the other hybrids' were larger still. In GaN about 0.07 eV of that comes from how the measured ones are defined. Changes within a host were good to 28%, and those over 0.1 eV had the right sign in 96% of pairs. Ten phonon energies were 37% too low, largely as they leave out the ions beyond the cell.", "light": "Missed. All 16 energies were too low, by 0.45 eV on average (17%; DD-r²SCAN's missed by 12% and HISS's by 11%) and by up to 1.3 in ZnO, though changes over 0.2 eV within a host all had the right sign. Ten widths in GaN were within 11% on average, but their order was unreliable.", "cross_sections": "Missed badly. 30 of 44 got a value. The 16 that release under three times their relaxation energy were off by a median factor of 10, and by up to 10⁵. The other 14 were off by a median factor of about 6,000, and by up to 10¹⁰ or more, nearly all too low, as were all 7 at attractive centres.", "barriers": "Missed. The cross-sections' own had a value for only 11, which missed by 0.02 eV on average, or as much as their size. Of the 16 classical barriers on the curves, 8 were under 0.1 eV, and the rest were 0.12 to 2.3 eV. So a high barrier or a small cross-section here doesn't show that the real capture is slow."}, "known_error": "A random sample, of 69 levels of 25 defects, was repeated in HSE06 in a cell about twice as large, at one k-point. In gaps over 2 eV the levels moved by 0.3% of the gap on average, the relaxation energies by 1.5% of their mean and the barriers by 5% of theirs. In narrower gaps those were 1.3%, 7% and 27%, the last mostly in a few cases. Cross-sections typically moved under twofold, but at worst by over 10⁵ (in Ge). By the later, fuller set of those repeats, about one in nine distances between the minima, and one in seven Huang–Rhys factors, moved by 10% or more. Searching 26 crossings in all coordinates changed their barriers by about 20% of their mean, and lowered 5 by over 0.1 eV. In a small cell, VASP's HSE06 repeated 172 sums of the two relaxation energies to 0.3% of their mean in the wider gaps, and to 0.5% in the narrower. In one more it ended in another electronic state, and was 55% higher. A barrier that rests on an extended curve is rough. Searching 61 defects again, with three times the random moves, found a lower state at 7 of their 183 stable charges (4%).", "definitions": "Q is the mass-weighted distance along the straight line from the higher charge's minimum (x = 0) to the lower's (x = 1). A charge's relaxation energy is its energy at the other's structure above its own minimum. Its phonon energy is from the cell's curvature along Q about that minimum, and its Huang–Rhys factor counts the phonons in its relaxation. A barrier on the curves is the least classical energy at which the two states meet, with the carrier at its band's edge. Tunnelling or a crossing off the line can make a real activation energy far lower, and a repulsive centre's field adds to it. Marcus's is (released − λ)²/4λ, for the mean relaxation energy λ, where the two are within twofold. A capture is inverted if it releases more than the final charge's relaxation energy. Light's energies are vertical ones, between the level and that band's edge. They're given where they lie in the gap and both charges keep the carrier on the defect, and don't show that it glows. A width is at half height, for a Gaussian. It takes one vibration along the line for all those in the cell, and so is narrower than they would give wherever soft and stiff ones both take part. A cross-section is for direct capture by many phonons alone, into one final structure, and is the coefficient over √(3kT/m), with the density-of-states mass. It leaves out capture through excited or hydrogen-like states, other vibrations, Auger capture and light, so a real one can be far larger. The carrier is taken to be in its band, though many oxides trap holes by themselves. A host's atom between the sites, with an empty site beside it, has sometimes just swung aside by about 1 Å, with its bonds whole. A small v is a vacancy.", "notes_with_values_in_HSE06_unless_they_name_another_method": ["Some of these results are doubtful; see the notes after them."], "band_gap_eV": {"HSE06": 3.21, "DD-r²SCAN": 3.69, "HISS": 4.06, "r²SCAN": 2.36}, "level_above_valence_band_eV": {"HSE06": 1.88, "DD-r²SCAN": 2.03, "HISS": 2.2, "r²SCAN": 1.26}, "distance_between_the_minima_u½Å": {"HSE06": 4.65, "DD-r²SCAN": 4.63, "HISS": 4.74, "r²SCAN": 4.1}, "longest_move_of_an_atom_Å": {"HSE06": 0.34, "DD-r²SCAN": 0.35, "HISS": 0.37, "r²SCAN": 0.31}, "part_of_each_relaxation_energy_from_ions_beyond_the_cell_eV": 0.14, "states": [{"charge": 3, "net_spin_μB": 0, "structure_in_HSE06": "One Ga lies between the sites, with 3 N at 1.93 to 2.31 Å, 1 P at 2.23 Å and 6 Ga at 2.40 to 2.70 Å. One P lies on a 4-fold site of N, with 5 Ga at 2.23 to 2.33 Å. Those two atoms are 2.23 Å apart.", "relaxation_energy_eV": {"HSE06": 0.88, "DD-r²SCAN": 0.91, "HISS": 0.98, "r²SCAN": 0.78}, "phonon_energy_meV": {"HSE06": 21, "DD-r²SCAN": 22, "HISS": 22, "r²SCAN": 21}, "Huang_Rhys_factor": {"HSE06": 36.0, "DD-r²SCAN": 37.0, "HISS": 40.0, "r²SCAN": 31.0}}, {"charge": 2, "net_spin_μB": 1, "structure_in_HSE06": "One Ga lies between the sites, with 2 N at 1.89 to 2.02 Å, 1 P at 2.26 Å and 5 Ga at 2.40 to 2.67 Å. One P lies on a 4-fold site of N, with 5 Ga at 2.24 to 2.32 Å. Those two atoms are 2.26 Å apart. Of the host's other atoms, these have drawn apart: Ga–N from 1.95 to 2.81 Å.", "relaxation_energy_eV": {"HSE06": 0.69, "DD-r²SCAN": 0.75, "HISS": 0.81, "r²SCAN": 0.63}, "phonon_energy_meV": {"HSE06": 17, "DD-r²SCAN": 18, "HISS": 19, "r²SCAN": 17}, "Huang_Rhys_factor": {"HSE06": 34.0, "DD-r²SCAN": 35.0, "HISS": 37.0, "r²SCAN": 29.0}}], "electron_capture": {"reaction": "P_N–Ga_i(+3) + e⁻ → P_N–Ga_i(+2)", "centre": "attractive", "energy_released_eV": {"HSE06": 1.33, "DD-r²SCAN": 1.66, "HISS": 1.86, "r²SCAN": 1.1}, "barrier_rests_on_an_extended_curve_in": "HSE06 and r²SCAN", "Marcus's_barrier_eV": {"HSE06": 0.1, "DD-r²SCAN": 0.2, "HISS": 0.26, "r²SCAN": 0.06}, "emitted_light_eV": {"HSE06": 0.64, "DD-r²SCAN": 0.9, "HISS": 1.04, "r²SCAN": 0.48}, "its_width_at_0_K_eV": {"HSE06": 0.32, "DD-r²SCAN": 0.33, "HISS": 0.33, "r²SCAN": 0.32}, "absorbed_light_that_frees_the_carrier_eV": {"HSE06": 2.21, "DD-r²SCAN": 2.57, "HISS": 2.84, "r²SCAN": 1.88}, "doubts_on_the_cross_section": "An attractive centre often captures much faster through its hydrogen-like states.", "direct_multiphonon_cross_section_at_300_K_cm²": {"HSE06": 6.8e-15, "DD-r²SCAN": 7.7e-17, "HISS": 5.6e-18, "r²SCAN": 5.7e-14}, "its_range_among_the_hybrids_in_decades": 3.1, "in_HSE06": {"coupling_eV_per_u½Å": 0.056, "coupling_taken_at": "P_N–Ga_i(+2)", "Sommerfeld_factor_at_300_K": 22.0, "coefficient_at_300_K_cm³_per_s": 1.8e-07, "cross_section_cm²": {"150 K": 6.4e-15, "450 K": 9.5e-15}, "its_activation_energy_near_300_K_eV": 0.01}}, "hole_capture": {"reaction": "P_N–Ga_i(+2) + h⁺ → P_N–Ga_i(+3)", "centre": "repulsive", "energy_released_eV": {"HSE06": 1.88, "DD-r²SCAN": 2.03, "HISS": 2.2, "r²SCAN": 1.26}, "Marcus's_barrier_eV": {"HSE06": 0.38, "DD-r²SCAN": 0.43, "HISS": 0.47, "r²SCAN": 0.11}, "emitted_light_eV": {"HSE06": 1.0, "DD-r²SCAN": 1.12, "HISS": 1.22, "r²SCAN": 0.48}, "its_width_at_0_K_eV": {"HSE06": 0.36, "DD-r²SCAN": 0.36, "HISS": 0.37, "r²SCAN": 0.35}, "absorbed_light_that_frees_the_carrier_eV": {"HSE06": 2.57, "DD-r²SCAN": 2.79, "HISS": 3.01, "r²SCAN": 1.89}, "doubts_on_the_cross_section": "With the coupling at P_N–Ga_i(+2) instead, HSE06 gives 2.1e-24 cm². A point charge overstates the repulsion of so heavy or weakly screened a carrier.", "direct_multiphonon_cross_section_at_300_K_cm²": {"HSE06": 6.2e-23, "DD-r²SCAN": 8.1e-24, "HISS": 1.7e-24, "r²SCAN": 6.9e-20}, "its_range_among_the_hybrids_in_decades": 1.6, "in_HSE06": {"coupling_eV_per_u½Å": 0.014, "coupling_taken_at": "P_N–Ga_i(+3)", "Sommerfeld_factor_at_300_K": 7.2e-05, "coefficient_at_300_K_cm³_per_s": 6.3e-16, "cross_section_cm²": {"150 K": "under 1e-24", "450 K": 1.2e-21}, "its_activation_energy_near_300_K_eV": 0.19}}, "agreement_between_methods": {"the_level_lies": {"in the gap's upper half": "HSE06, DD-r²SCAN, HISS and r²SCAN"}, "the_lower_barrier_on_the_curves_is": {"the electron's": "HSE06", "the hole's": "DD-r²SCAN, HISS and r²SCAN"}, "the_electron's_capture_is": {"inverted": "HSE06, DD-r²SCAN, HISS and r²SCAN"}, "the_hole's_capture_is": {"inverted": "HSE06, DD-r²SCAN, HISS and r²SCAN"}, "range_of_λ_among_the_hybrids_as_percent_of_its_mean": 13}, "atoms_in_HSE06": {"orbital_that_takes_the_carrier": "By Löwdin's projections at x = 0.5 and one k-point, which can make like atoms differ, it has 34% on Ga1 (mostly s), 9% on N3 (mostly p), 7% on N1 (mostly p), 6% on P1 (mostly p) and 5% on N4 (mostly p), and 5% on the half of the atoms that is furthest from the defect.", "bonds_and_near_distances_that_change_most_Å_from_+3_to_+2": ["Ga6–N1 2.193 → 2.812", "N3–Ga1 2.312 → 2.637", "Ga4–Ga1 2.702 → 2.578", "N1–Ga9 2.021 → 1.920", "Ga10–N3 2.067 → 1.969", "Ga8–N1 2.095 → 2.008"], "columns": "atom | place at x = 0, in Å from the defect's middle | move to x = 1, in Å | moments at x = 0 and 1, in μB | Bader charges likewise", "nearest_atoms": ["Ga1 | -0.90 -0.52 -0.41 | -0.13 0.14 0.13 | 0.00 0.26 | 1.46 1.02", "P1 | 0.90 0.52 0.41 | 0.01 0.04 0.01 | 0.00 0.06 | -1.17 -1.18", "N1 | -2.36 0.45 0.40 | -0.03 -0.01 0.34 | 0.00 0.11 | -1.69 -1.67", "N2 | -0.79 -2.27 0.40 | -0.03 0.02 0.03 | 0.00 0.04 | -1.69 -1.69", "Ga2 | 2.76 1.58 1.19 | -0.01 -0.01 0.02 | 0.00 0.03 | 1.58 1.56", "Ga3 | 0.94 -1.62 1.24 | -0.02 0.03 -0.03 | 0.00 0.01 | 1.54 1.53", "Ga4 | -0.93 1.62 1.24 | 0.01 0.02 0.09 | 0.00 0.01 | 1.54 1.53", "N3 | -2.26 -1.31 -2.10 | -0.11 -0.12 -0.19 | 0.00 0.11 | -1.67 -1.65", "Ga5 | 0.94 0.53 -1.93 | -0.03 -0.02 0.03 | 0.00 0.03 | 1.56 1.55", "Ga6 | -2.50 0.64 -1.78 | 0.14 -0.13 -0.29 | 0.00 0.06 | 1.63 1.55", "Ga7 | -0.69 -2.48 -1.77 | -0.04 0.12 0.06 | 0.00 0.03 | 1.63 1.64", "Ga8 | -2.52 -1.46 1.25 | -0.02 -0.02 0.07 | 0.00 0.00 | 1.65 1.65", "N4 | -0.79 1.42 -2.23 | 0.06 0.06 -0.11 | 0.00 0.07 | -1.67 -1.66", "Ga9 | -4.01 1.42 1.06 | 0.00 -0.01 0.04 | 0.00 0.01 | 1.70 1.71", "Ga10 | -2.32 -1.35 -4.17 | -0.03 -0.06 -0.09 | 0.00 0.01 | 1.69 1.69"]}, "curves_in_HSE06": {"columns": "x | Q in u½Å | the cell's energy in eV above its own minimum, of P_N–Ga_i(+3) | of P_N–Ga_i(+2). Brackets mark a point that the curve leaves out, as one charge's electrons are changing their state there or before it, and a dash one that wasn't obtained.", "points": ["-0.98 | -4.58 | 2.675 | –", "-0.80 | -3.72 | 1.468 | (2.553)", "-0.59 | -2.74 | 0.655 | (1.686)", "-0.39 | -1.83 | 0.243 | (1.158)", "0.00 | 0.00 | 0.000 | 0.549", "0.25 | 1.16 | 0.061 | 0.322", "0.50 | 2.32 | 0.215 | 0.156", "0.75 | 3.49 | 0.440 | 0.043", "1.00 | 4.65 | 0.735 | 0.000", "1.46 | 6.79 | 1.484 | 0.186", "1.81 | 8.43 | 2.269 | 0.622", "2.19 | 10.19 | 3.350 | 1.410", "2.59 | 12.03 | 4.770 | 2.605"]}, "host_crystal": {"primitive_cell_Å": ["3.1839 0.0000 0.0000", "-1.5920 2.7574 0.0000", "0.0000 0.0000 5.1846"], "supercell_matrix": [[3, -1, 1], [-2, -3, 2], [1, -2, -2]], "nearest_image_Å": 12.6, "means_over_directions_in_r²SCAN": {"optical_permittivity": 5.43, "static_permittivity": 9.95, "mean_longitudinal_optical_phonon_meV": 91}, "masses_of_one_band_and_valley_in_HSE06": {"electron": {"density_of_states": 0.2, "harmonic_mean": 0.2}, "hole": {"density_of_states": 1.4, "harmonic_mean": 0.51}}}, "notes_on_the_results": {"notes_with_values_in_HSE06_unless_they_name_another_method": ["This P_N–Ga_i(+3) lies 0.23 eV above the lowest that was found at that charge, and so is metastable. The level between the two charges' lowest states is at 2.11 eV from the valence band's edge.", "P_N–Ga_i(+2) is never the lowest charge (a negative U), by at least 0.12 eV: +3 and +1 are equal at 1.99 eV from the valence band's edge."]}, "run_times": ["HSE06 relaxation and search for lower electronic states in our DFT code, 4 runs (157 atoms): 21 to 28 s each on one H100.", "HSE06 in our DFT code: both charges' relaxations, the points of both curves, and the searches for lower electronic states (157 atoms): 156 s on one H100.", "HSE06 relaxation of the perfect supercell, and band edges in the primitive cell, in our DFT code (156 atoms): 19 s on one H200.", "HSE06 electron–phonon couplings with the band edges in our DFT code (157 atoms): 121 s on one H100.", "DD-r²SCAN in our DFT code: both charges' relaxations, the points of both curves, and the searches for lower electronic states (157 atoms): 214 s on one H100.", "DD-r²SCAN relaxation of the perfect supercell, and band edges in the primitive cell, in our DFT code (156 atoms): 17 s on one H200.", "HISS in our DFT code: both charges' relaxations, the points of both curves, and the searches for lower electronic states (157 atoms): 228 s on one H100.", "HISS relaxation of the perfect supercell, and band edges in the primitive cell, in our DFT code (156 atoms): 28 s on one H200.", "r²SCAN in our DFT code: both charges' relaxations, the points of both curves, and the searches for lower electronic states (157 atoms): 721 s on 32 vCPUs (Intel Xeon 6975P-C).", "r²SCAN relaxation of the perfect supercell, and band edges in the primitive cell, in our DFT code (156 atoms): 12 s on one H200."]}